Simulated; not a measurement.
{"formula": "BaLaAuTeSe2", "space_group": "Cmcm", "property": "point defect", "of": {"defect": "Se vacancy"}, "method": {"name": "DD-RSH-CAM supercell at one k-point, with the atoms held where r²SCAN+rVV10 left them after a search in PBEsol, and corrected for its size", "program": "VASP 6.6.1, with our DFT code for the band gap and the permittivities, and pydefect 0.10.1 for the correction", "known_error": "Seven anion vacancies' levels were 0.2 eV from measured ones on average."}, "notes": ["Charges from +2 to 0 were calculated, in a supercell of 48 atoms whose images lie 9.8 Å apart. There, at one mean-value k-point, away from Γ, VASP relaxed six defect structures with PBEsol, and then, with r²SCAN+rVV10, the best at each charge that the defect held. A relaxation stops, often at its first step in the second functional, once it is predicted to gain under 4 meV more in the first or 8 meV in the second, and that gain is counted. One that runs out of steps may have up to 50 meV left. The size correction (after Kumagai and Oba) uses a static permittivity of 12.3 to 19.6 by axis.", "Only the nearest neighbours are listed, so longer bonds may be left out.", "The remaining notes are on the crystal's structure and ground state.", "The gap in r²SCAN+rVV10 is typically 20 to 30% too narrow, by our tests."], "caution": "Some of these results are doubtful; see the notes after them.", "structure": {"cell": {"a": 4.371, "b": 14.642, "c": 11.563}, "sites": [["Ba", "4c", 0, 0.2272, 0.25], ["La", "4a", 0, 0, 0], ["Au", "4c", 0, 0.5272, 0.25], ["Te", "4c", 0, 0.9084, 0.25], ["Se", "8f", 0, 0.3656, 0.5664]], "relaxed_in": "r²SCAN+rVV10", "starting_structure": "a calculated one from the Open Quantum Materials Database"}, "values": {"host_band_gap_eV": 1.92, "stable_charges": [2, 0], "further_charges_may_be_stable": true, "transition_levels": [{"charges": "+2/0", "above_valence_band_eV": 0.62, "below_conduction_band_eV": 1.3}]}, "ground_state": {"method": "r²SCAN+rVV10", "program": "our DFT code", "energy_above_hull_meV_per_atom": 62, "magnetic_order": "none"}, "notes_on_the_results": {"notes": ["VASP then ran DD-RSH-CAM on three of the defect's structures and on the perfect cell, with the atoms held. Those are the states that were stable in r²SCAN or might become so, and the hybrid hasn't tested any other charge. The valence-band top is the perfect cell's highest level, moved by r²SCAN's step from its k-point to the true top, and the gap of 1.9 eV is DD-RSH-CAM's by our DFT code. These values leave out spin–orbit coupling, which narrows the ground state's gap by 0.08 eV. DD-RSH-CAM's share of exact exchange falls from 100% at short range to 14% at long range, which is the inverse of the crystal's electronic permittivity, and is half way between at 0.4 Å. Where a band edge is made of d levels whose shell isn't full, DD-RSH-CAM's gap can be far too wide: by 1 to 3 eV in the monoxides from MnO to NiO (Liu et al., 2020, J. Phys.: Condens. Matter 32, 015502). In our tests it is 0.7 eV too wide in TiO₂, whose shell is empty, and in LiCoO₂, whose cobalt has no moment, it is 6.5 eV where HSE06 gives 4.2.", "As the Fermi level rises through the gap, the defect's charge goes from +2 to 0. (+2/0) lies 0.62 eV above the valence-band top and 1.30 eV below the conduction-band bottom. It takes more than one electron at once (negative U), and there the charge +1 lies 0.12 eV higher. No negative state was found to be stable in the gap.", "Counting from the valence-band top, the study from r²SCAN+rVV10's energies, in HSE06's gap of 1.8 eV, has (+2/0) at 0.22 eV. That puts (+2/0) 1.54 eV below HSE06's conduction-band bottom.", "At a charge of +2, its nearest Au (at first 2.64 Å away) moves about 0.5 Å outwards, and its 2 nearest La (at first 3.04 Å away) move about 0.3 Å outwards. At a charge of 0, one Au atom nearby moves 1.0 Å towards the site, and then has 1 Se at 3.10 Å, 2 La at 3.12 to 3.15 Å, 2 Te at 3.16 Å and 2 Ba at 3.37 to 3.44 Å.", "Much of the conduction-band bottom lies on La, whose 4f levels r²SCAN+rVV10 misplaces, so the defect's levels are less sure than usual. No run was made at a negative charge, since the search stops where PBEsol shows no level of the defect's own for more electrons, so such a state isn't ruled out."]}, "run_times": {"this_property": ["Our DFT code, r²SCAN DFPT permittivity and Born charges with their ground state (12 atoms, 80 k-points, further k-points of its own for the field's response): 63 s on 16 vCPUs (AMD EPYC).", "Our DFT code, RPA@r²SCAN dielectric matrix at one q-point with its ground state (12 atoms, 3 k-points, 1,544 empty bands, 150 eV screening cutoff): 46 s on 16 vCPUs (AMD EPYC).", "Our DFT code, DD-RSH-CAM single point (12 atoms, 48 k-points): 5.6 min on 16 vCPUs (Intel Xeon).", "Our DFT code, DD-RSH-CAM's screened stand-in single point with band energies (12 atoms, 48 k-points, bands at 1 k-point): 9.8 min on 16 vCPUs (Intel Xeon).", "Our DFT code, r²SCAN single point, 2 runs (12 atoms): 12 s (24 k-points) and 22 s (120 k-points) on 4 vCPUs (AMD EPYC).", "Our DFT code, r²SCAN single point with band energies (12 atoms, 24 k-points, bands at 57 k-points): 11 s on 16 vCPUs (AMD EPYC).", "Our DFT code, r²SCAN single point with band energies (12 atoms, 24 k-points, bands at 12 k-points): 21 s on 4 vCPUs (AMD EPYC).", "Our DFT code, HSE06 single point with band energies (12 atoms, 48 k-points, bands at 1 k-point): 3.9 min on 16 vCPUs (AMD EPYC).", "Our DFT code, r²SCAN single point with band energies (12 atoms, 81 k-points, bands at 4 k-points): 19 s on 4 vCPUs (AMD EPYC).", "Our DFT code, r²SCAN DFPT Γ-point phonons, permittivity and Born charges with their ground state (12 atoms, 80 k-points, further k-points of its own for the field's response): 1.8 min on 16 vCPUs (AMD EPYC).", "pydefect, finite-size charge corrections, 8 runs: 2 to 3 s each on 4 vCPUs, summing to 17 s.", "Its runs, timed or not, include those on the perfect crystal, and the semilocal search for the defect's structures."]}}